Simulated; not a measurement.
{"formula": "Sr8MgCu2", "space_group": "C2/m", "property": "plasma frequency and Fermi velocity", "method": {"name": "r²SCAN", "program": "The DFT code and BoltzTraP2 26.3.1", "known_error": "In our tests on 28 metals, its plasma frequencies missed the measured ones by 13% in the median and were mostly too high, most of all in the magnets Fe and FeSn, at 1.7 and 2.6 times the measured."}, "notes": ["BoltzTraP2 interpolated the bands from 2860 irreducible k-points. The sums over the Fermi surface are at 300 K, without spin–orbit coupling. The plasma frequency is Drude's, unscreened. All electrons are taken to have one mean free path λ, which isn't calculated. Correlations that make electrons heavier are left out."], "structure": {"cell": {"a": 10.097, "b": 14.653, "c": 6.327, "beta": 103.76}, "sites": [["Sr", "4g", 0, 0.2471, 0], ["Sr", "4i", 0.3787, 0, 0.2019], ["Sr", "8j", 0.1948, 0.1323, 0.5879], ["Mg", "2a", 0, 0, 0], ["Cu", "4h", 0, 0.3142, 0.5]], "relaxed_in": "r²SCAN", "starting_structure": "a calculated one from the Alexandria database"}, "values": {"plasma_frequency_eV": 2.13, "rms_fermi_velocity_1e5_m_per_s": 2.88, "resistivity_times_mean_free_path_1e-16_ohm_m2": 34.4, "lowest_plasma_frequency_eV": 1.79, "highest_plasma_frequency_eV": 2.34, "resistivity_times_mean_free_path_along_best_axis_1e-16_ohm_m2": 28.8, "resistivity_times_mean_free_path_along_worst_axis_1e-16_ohm_m2": 45.1}, "ground_state": {"method": "r²SCAN", "program": "dft", "energy_above_hull_meV_per_atom": 107, "magnetic_order": "none"}, "notes_on_the_results": {"notes": ["The plasma frequency is 2.34 eV along a, 2.21 along b and 1.79 normal to the ab plane, with a root mean square of 2.13. On their own k-mesh, these sums have 0.86 states per eV and atom at the Fermi level.", "The resistivity times λ is 28.8 × 10⁻¹⁶ Ω m² along a, 33.2 along b and 45.1 normal to the ab plane, with a harmonic mean of 34.4."]}, "run_times": {"this_property": ["r²SCAN single point with band energies, 10 runs (11 atoms, 120 k-points): from 10 s (bands at 63 k-points) to 3.9 min (bands at 1,430 k-points) on 16 vCPUs, summing to 11 min.", "BoltzTraP2, band interpolation and Boltzmann transport, 5 runs (11 atoms, 9 bands): from 4 s (63 irreducible k-points) to 49 s (2,860 irreducible k-points) on 4 vCPUs (AMD EPYC), summing to 71 s.", "Together these used 2.9 vCPU-hours."]}}